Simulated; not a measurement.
{"formula": "Sr3AlSb3", "space_group": "Cmce", "property": "point defect", "of": {"defect": "Li on Sr's site", "site": ["Sr", "8f", 0, 0.1888, 0.1466]}, "method": {"name": "r²SCAN+rVV10 supercell at one k-point, searched from several starting structures in PBEsol, corrected for its size, and set against HSE06's band edges", "program": "VASP 6.6.1, with our DFT code for the band edges and the permittivity, and pydefect 0.10.1 for the correction", "known_error": "Twenty-four acceptors' levels were 0.26 eV from measured ones on average, and mostly too deep; formation energies were 0.5 eV off for Schottky and Frenkel pairs, nearly all in halides, and a like calculation of neutral oxygen vacancies was 0.8 eV off."}, "notes": ["The remaining notes are on the crystal's structure and ground state.", "Without spin–orbit coupling, a narrow gap in r²SCAN+rVV10 of a compound of Sb, Te, Hg or Tl can be too wide as well as too narrow.", "With spin–orbit coupling a gap in r²SCAN+rVV10 is usually too narrow, so it needn't be nearer the real one than the gap without."], "caution": "Some of these results are doubtful; see the notes after them.", "values": {"host_band_gap_eV": 1.02, "stable_charges": [0, -1], "transition_levels": [{"charges": "0/-1", "above_valence_band_eV": 0.03, "below_conduction_band_eV": 1.0, "kind": "shallow acceptor"}], "formation_energy_with_fermi_level_at_valence_band_top_eV": {"0": 1.29, "-1": 1.32}, "formation_energy_with_fermi_level_in_mid_gap_eV": 0.8, "growth_for_these_energies": {"favours_the_defect": "most", "chemical_potentials_from_elements_at_0_K_eV": {"Li": -1.03, "Sr": -2.2}, "in_equilibrium_with": ["solid Sr₅Al₂Sb₆ from the Materials Project", "solid LiSrSb from the Materials Project", "solid LiSrAlSb₂ from our own calculations"]}}, "structure": {"cell": {"a": 20.421, "b": 6.906, "c": 13.524}, "sites": [["Sr", "8f", 0, 0.1888, 0.1466], ["Sr", "16g", 0.1758, 0.1968, 0.8703], ["Al", "8d", 0.4138, 0, 0], ["Sb", "8f", 0, 0.2125, 0.3929], ["Sb", "16g", 0.1605, 0.2115, 0.6223]], "relaxed_in": "r²SCAN+rVV10", "starting_structure": "a calculated one from the Materials Project"}, "ground_state": {"method": "r²SCAN+rVV10", "program": "our DFT code", "energy_above_hull_meV_per_atom": 0, "magnetic_order": "none"}, "notes_on_the_results": {"notes": ["Charges from +1 to −1 were calculated, in a supercell of 56 atoms whose images lie 10.8 Å apart. There, at one k-point, VASP relaxed seven defect structures with PBEsol, and then, with r²SCAN+rVV10, the best at each charge that the defect held. A relaxation stops, often at its first step in the second functional, once it is predicted to gain under 4 meV more in the first or 8 meV in the second, and that gain is counted. One that runs out of steps may have up to 50 meV left. The size correction (after Kumagai and Oba) uses a static permittivity of 15.0 to 16.7 by axis. Of two sites it is on the one that is lowest at a charge of −1, by 0.11 eV in PBEsol. Its other charges were started only there, and on another site its levels may differ.", "Aligned by the mean electrostatic potential, HSE06's valence-band top lies 0.18 eV below r²SCAN+rVV10's, and its conduction-band bottom 0.07 eV above r²SCAN+rVV10's, whose gap is 0.77 eV with the supercell's settings. These values leave out spin–orbit coupling, which narrows the ground state's gap by 0.18 eV. Unless it is said below, a deep level stays put while those edges move, so its depth changes by that edge's shift.", "The level (0/−1) is shallow: no deeper state of its hole was found by a search that began in PBEsol, and a hydrogen-like model with a calculated band mass of 0.48 free-electron masses binds it by roughly 0.026 eV.", "At a charge of −1, it has 6 Sb at 3.18 to 3.82 Å and 2 Al at 3.34 Å, where Sr had 6 Sb at 3.33 to 3.66 Å and 2 Al at 3.41 Å.", "Places off the site weren't searched at a charge of −1, and so small an ion may lie lower at one. Only the nearest neighbours are listed, so longer bonds may be left out.", "The remaining notes are on the crystal's structure and ground state.", "The ground state's band edges weren't searched for again with spin–orbit coupling, so its gap with that may be too wide."]}, "run_times": {"this_property": ["Our DFT code, r²SCAN single point (28 atoms, 12 k-points): 20 s on 4 vCPUs (Intel Xeon).", "Our DFT code, r²SCAN single point (28 atoms, 48 k-points): 72 s on 16 vCPUs (Intel Xeon).", "Our DFT code, r²SCAN single point with band energies, 3 runs (28 atoms): from 20 s (45 k-points, bands at 4 k-points) to 64 s (45 k-points, bands at 49 k-points) on 16 vCPUs (Intel Xeon), summing to 1.9 min.", "Our DFT code, HSE06 single point (28 atoms, 6 k-points): 78 s on 32 vCPUs (Intel Xeon).", "Our DFT code, r²SCAN DFPT Γ-point phonons, permittivity and Born charges with their ground state (28 atoms, 45 k-points, 128-point k-mesh for the field's response in a reduced basis): 33 min on 32 vCPUs (Intel Xeon).", "pydefect, finite-size charge corrections, 10 runs: 2 to 3 s each on 4 vCPUs (AMD EPYC), summing to 25 s.", "Its runs, timed or not, include those on the perfect crystal, and any on an element, but not those behind its hull of competing phases."]}}